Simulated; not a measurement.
{"material": "amorphous Be₀.₅Lu₀.₅O₁.₀₇N₀.₁₂ on GaN", "family": "amorphous insulators on GaN and silicon carbide", "design": {"channel": "GaN", "host": "Lu", "guest": "Be", "share": 0.5, "nitrogen": 0.1}, "what": "one cell of amorphous Be₀.₅Lu₀.₅O₁.₀₇N₀.₁₂", "formula": "Be27Lu27N7O57", "method": "Quenched from the melt with the learned potential PET-MAD, which also gave the vibrations, and relaxed with its cell in r²SCAN (our DFT code). The gap with vibrations is from one snapshot, so its difference from the gap at rest is noisy. A gap is at Γ. It passes over one filled level for every 20 anions, and up to as many empty ones that are spread over fewer than ten atoms. The optical permittivity is from r²SCAN in VASP.", "check_against_measurements": {"summary": "Barriers for holes were compared with 18 photoemission values from three groups, mostly of simple oxides on GaN. A change of insulator within one group's values was 0.63 eV off, against 1.03 eV for predicting no change, but among the metal oxides alone it was hardly better than predicting no change. Barriers for electrons failed the same check (1.6 eV off, no better than no change), and oxynitrides, the interface's own dipole and the other properties are unchecked.", "properties": {"barrier for holes": {"bar": "missed, with an error in a change of 0.63 eV, where 0.5 was allowed and predicting no change gives 1.03", "least_change_taken_as_resolved": "0.65 eV"}}, "failed": {"barrier for electrons": "an error in a change of 1.63 eV, against a bar of 0.50 and 1.60 for predicting no change"}}, "known_limit": "Against 12 measured cases on GaN and SiC, ten of this method's conduction edges were within about 0.8 eV, as often high as low. MgO's was about 3 eV too low, and that of an oxide of Al and Ti 1.5 eV too high. So a change in the barrier for electrons between insulators was no better than predicting none.", "caveats": ["By our own rule, a cell is partly crystallised if its cations' strongest Bragg peak is over half a perfect crystal's. Glassy ones have 0.15 to 0.4 of it, and some lie between.", "The hybrid's gaps of these glasses can miss those of real films by about 2 eV either way. Silica's is 9.9 eV against a measured 8.9 (Afanas'ev and Stesmans, 2000), and MgO's barriers on GaN are 2.3 eV for holes and 0.1 for electrons, against a measured 1.2 and 2.8 (Supardan and colleagues, 2019)."], "quench_ps": 14.1, "partly_crystallised": false, "density_g_cm3": 7.31, "optical_permittivity_zz": 3.579, "gap_ev": {"r2scan": 3.569, "hse06": 4.509, "dielectric_dependent_pbe0": 5.483, "dielectric_dependent_pbe0_with_vibrations": 5.343}, "cations": {"Be": {"anions_around": 3.333, "median_bond_angstrom": 1.608}, "Lu": {"anions_around": 6.593, "median_bond_angstrom": 2.275}}, "largest_force_left_ev_angstrom": 0.034, "structure_from_learned_potential": {"lattice_angstrom": [[11.069, 0.0, 0.0], [0.0, 11.069, 0.0], [0.0, 0.0, 11.069]], "sites_fractional": [["O", 0.8368, 0.0317, 0.0798], ["O", 0.343, 0.495, 0.048], ["N", 0.2888, 0.0773, 0.9618], ["O", 0.5024, 0.7582, 0.2126], ["O", 0.5138, 0.0988, 0.6281], ["O", 0.1396, 0.8366, 0.4409], ["Lu", 0.142, 0.9733, 0.0735], ["Lu", 0.5311, 0.7227, 0.5505], ["Lu", 0.6802, 0.4685, 0.4337], ["Lu", 0.8446, 0.937, 0.2489], ["O", 0.6396, 0.357, 0.2863], ["N", 0.1386, 0.4144, 0.1219], ["O", 0.131, 0.1624, 0.3996], ["O", 0.8438, 0.9146, 0.453], ["Be", 0.411, 0.726, 0.3199], ["O", 0.3908, 0.827, 0.419], ["Lu", 0.9956, 0.8475, 0.5617], ["Be", 0.78, 0.1346, 0.7384], ["Lu", 0.8319, 0.8667, 0.9583], ["Lu", 0.6271, 0.9569, 0.7372], ["O", 0.0951, 0.6979, 0.6515], ["Lu", 0.3699, 0.689, 0.0742], ["Lu", 0.5154, 0.9482, 0.284], ["Be", 0.2029, 0.4539, 0.9908], ["Lu", 0.3258, 0.5399, 0.7597], ["Lu", 0.656, 0.4032, 0.7279], ["Be", 0.7347, 0.8407, 0.4867], ["O", 0.3785, 0.3253, 0.4904], ["O", 0.6464, 0.5655, 0.6192], ["Be", 0.1897, 0.31, 0.7655], ["Be", 0.4246, 0.9937, 0.615], ["Be", 0.6148, 0.6996, 0.308], ["Lu", 0.0111, 0.4598, 0.2698], ["O", 0.5162, 0.6052, 0.3837], ["Lu", 0.3631, 0.1486, 0.1436], ["Lu", 0.4026, 0.1978, 0.8404], ["Be", 0.2779, 0.4179, 0.1568], ["O", 0.1357, 0.9343, 0.7151], ["N", 0.7641, 0.0466, 0.8517], ["O", 0.0861, 0.1685, 0.0491], ["Lu", 0.9037, 0.1591, 0.9474], ["O", 0.986, 0.0583, 0.561], ["Be", 0.5425, 0.7593, 0.8889], ["N", 0.449, 0.8624, 0.6785], ["O", 0.2854, 0.731, 0.7868], ["Be", 0.7331, 0.5448, 0.0336], ["Lu", 0.2385, 0.0034, 0.3827], ["O", 0.4583, 0.3682, 0.7317], ["O", 0.9697, 0.6538, 0.2914], ["Lu", 0.023, 0.5319, 0.5771], ["Be", 0.2125, 0.0484, 0.6705], ["Be", 0.8386, 0.6508, 0.1929], ["Be", 0.0035, 0.127, 0.433], ["O", 0.7014, 0.8154, 0.619], ["O", 0.357, 0.6116, 0.5775], ["O", 0.0391, 0.9284, 0.2326], ["O", 0.6711, 0.7939, 0.8619], ["Lu", 0.3404, 0.5062, 0.3987], ["O", 0.8964, 0.4854, 0.7209], ["O", 0.888, 0.6823, 0.5337], ["Be", 0.8523, 0.3703, 0.0838], ["Be", 0.0565, 0.9972, 0.8102], ["O", 0.433, 0.8381, 0.9366], ["O", 0.7167, 0.5322, 0.8826], ["O", 0.931, 0.3028, 0.1926], ["O", 0.8205, 0.7827, 0.1329], ["Be", 0.8421, 0.0526, 0.5033], ["Be", 0.6254, 0.1711, 0.5788], ["Lu", 0.1242, 0.7575, 0.2556], ["O", 0.1457, 0.5546, 0.9], ["O", 0.4876, 0.6292, 0.8644], ["O", 0.2267, 0.3144, 0.8994], ["O", 0.2842, 0.9712, 0.2051], ["Lu", 0.9525, 0.522, 0.9208], ["O", 0.597, 0.5597, 0.0657], ["Be", 0.8663, 0.6237, 0.3984], ["O", 0.2298, 0.1875, 0.6989], ["Lu", 0.6434, 0.1035, 0.0192], ["O", 0.6327, 0.8195, 0.3958], ["O", 0.2966, 0.6532, 0.2699], ["Lu", 0.2675, 0.7917, 0.5925], ["O", 0.2944, 0.0061, 0.5683], ["O", 0.4914, 0.0102, 0.0988], ["O", 0.999, 0.292, 0.6146], ["Lu", 0.7663, 0.2204, 0.2579], ["O", 0.8799, 0.4773, 0.4299], ["Be", 0.4257, 0.9839, 0.969], ["O", 0.0223, 0.9253, 0.9225], ["O", 0.0132, 0.1253, 0.7897], ["Be", 0.402, 0.2601, 0.3613], ["O", 0.8035, 0.2708, 0.7615], ["Be", 0.5887, 0.5681, 0.9286], ["O", 0.5159, 0.0487, 0.8734], ["O", 0.1873, 0.7722, 0.0593], ["N", 0.3691, 0.3492, 0.2489], ["N", 0.6218, 0.3134, 0.5566], ["O", 0.9185, 0.7119, 0.8566], ["O", 0.7439, 0.6334, 0.3126], ["O", 0.1868, 0.4228, 0.6831], ["Be", 0.9034, 0.3461, 0.7008], ["Be", 0.385, 0.8226, 0.8018], ["Lu", 0.1865, 0.2949, 0.5278], ["Be", 0.4797, 0.3246, 0.5904], ["O", 0.4873, 0.2463, 0.0166], ["Be", 0.1915, 0.1865, 0.9586], ["O", 0.6741, 0.0517, 0.2476], ["N", 0.8556, 0.5265, 0.1002], ["Lu", 0.7802, 0.6666, 0.72], ["O", 0.1452, 0.4613, 0.4286], ["O", 0.95, 0.3418, 0.9725], ["Lu", 0.5298, 0.3928, 0.1341], ["Lu", 0.1132, 0.7492, 0.8613], ["Be", 0.9997, 0.1588, 0.6575], ["O", 0.4103, 0.1204, 0.3408], ["O", 0.7374, 0.2739, 0.0634], ["Be", 0.0446, 0.3029, 0.0916], ["O", 0.7439, 0.0906, 0.6048], ["O", 0.8768, 0.1283, 0.3836]]}, "structure_after_r2scan": {"lattice_angstrom": [[11.288, 0.209, -0.047], [0.209, 10.935, -0.016], [-0.047, -0.016, 11.005]], "sites_fractional": [["O", 0.8373, 0.0346, 0.0824], ["O", 0.3396, 0.498, 0.049], ["N", 0.2939, 0.076, 0.9603], ["O", 0.5012, 0.7582, 0.215], ["O", 0.509, 0.1024, 0.6292], ["O", 0.1394, 0.8341, 0.4401], ["Lu", 0.1456, 0.9732, 0.0738], ["Lu", 0.5317, 0.7234, 0.5535], ["Lu", 0.6808, 0.4674, 0.4316], ["Lu", 0.8482, 0.9345, 0.2483], ["O", 0.642, 0.3572, 0.2813], ["N", 0.1382, 0.415, 0.1218], ["O", 0.1237, 0.1569, 0.4056], ["O", 0.8401, 0.9118, 0.4524], ["Be", 0.4124, 0.7268, 0.322], ["O", 0.3896, 0.8287, 0.4219], ["Lu", 0.9963, 0.8461, 0.5604], ["Be", 0.7784, 0.135, 0.7329], ["Lu", 0.8327, 0.8674, 0.9557], ["Lu", 0.6276, 0.9593, 0.7368], ["O", 0.099, 0.6986, 0.6531], ["Lu", 0.3692, 0.693, 0.0761], ["Lu", 0.5175, 0.9509, 0.2847], ["Be", 0.2028, 0.4534, 0.99], ["Lu", 0.3268, 0.5384, 0.7611], ["Lu", 0.6499, 0.4018, 0.7252], ["Be", 0.7335, 0.8392, 0.4873], ["O", 0.3742, 0.3229, 0.4937], ["O", 0.6521, 0.5638, 0.6175], ["Be", 0.1903, 0.313, 0.7663], ["Be", 0.4234, 0.9954, 0.6165], ["Be", 0.6131, 0.7007, 0.31], ["Lu", 0.0076, 0.4547, 0.2716], ["O", 0.5172, 0.6035, 0.385], ["Lu", 0.3615, 0.1519, 0.1435], ["Lu", 0.4037, 0.1979, 0.8407], ["Be", 0.2754, 0.4226, 0.1594], ["O", 0.1397, 0.9374, 0.7141], ["N", 0.7642, 0.048, 0.849], ["O", 0.0903, 0.1682, 0.0453], ["Lu", 0.9022, 0.1582, 0.9474], ["O", 0.976, 0.0575, 0.5653], ["Be", 0.5451, 0.7598, 0.8839], ["N", 0.4483, 0.8629, 0.6838], ["O", 0.2866, 0.7324, 0.7932], ["Be", 0.7318, 0.539, 0.0327], ["Lu", 0.2386, 0.9972, 0.3817], ["O", 0.4567, 0.3673, 0.7333], ["O", 0.9655, 0.653, 0.2937], ["Lu", 0.026, 0.5313, 0.5808], ["Be", 0.2153, 0.0496, 0.6729], ["Be", 0.8341, 0.6501, 0.1934], ["Be", 0.998, 0.1276, 0.438], ["O", 0.6993, 0.8137, 0.6193], ["O", 0.3598, 0.6107, 0.5808], ["O", 0.0407, 0.9248, 0.2291], ["O", 0.6723, 0.7942, 0.8638], ["Lu", 0.3396, 0.5082, 0.4033], ["O", 0.9046, 0.4878, 0.7259], ["O", 0.8905, 0.6823, 0.5363], ["Be", 0.8547, 0.3694, 0.0803], ["Be", 0.0595, 0.0001, 0.8097], ["O", 0.4356, 0.836, 0.9398], ["O", 0.7193, 0.5292, 0.8811], ["O", 0.9338, 0.2988, 0.1884], ["O", 0.8195, 0.7828, 0.1314], ["Be", 0.8377, 0.0518, 0.5019], ["Be", 0.6197, 0.1693, 0.5746], ["Lu", 0.1201, 0.749, 0.255], ["O", 0.1449, 0.5549, 0.8995], ["O", 0.4952, 0.6275, 0.8521], ["O", 0.2276, 0.3164, 0.9011], ["O", 0.2864, 0.9734, 0.2028], ["Lu", 0.9562, 0.5242, 0.9247], ["O", 0.5964, 0.5579, 0.0611], ["Be", 0.8651, 0.6216, 0.4013], ["O", 0.2305, 0.1881, 0.702], ["Lu", 0.6422, 0.1037, 0.0205], ["O", 0.6291, 0.8203, 0.3997], ["O", 0.2996, 0.6563, 0.2715], ["Lu", 0.268, 0.7932, 0.5957], ["O", 0.295, 0.0083, 0.5687], ["O", 0.493, 0.0121, 0.1001], ["O", 0.0017, 0.2943, 0.6129], ["Lu", 0.7698, 0.2182, 0.2492], ["O", 0.8796, 0.4748, 0.431], ["Be", 0.4279, 0.9842, 0.9708], ["O", 0.0223, 0.9282, 0.9207], ["O", 0.0156, 0.1301, 0.7911], ["Be", 0.4008, 0.2595, 0.3642], ["O", 0.8048, 0.2722, 0.7503], ["Be", 0.5928, 0.5669, 0.9235], ["O", 0.5184, 0.0469, 0.8761], ["O", 0.1875, 0.7709, 0.0588], ["N", 0.3681, 0.353, 0.2524], ["N", 0.6142, 0.3136, 0.5532], ["O", 0.9196, 0.7142, 0.8553], ["O", 0.743, 0.6349, 0.3143], ["O", 0.1886, 0.4249, 0.6817], ["Be", 0.9039, 0.3492, 0.6986], ["Be", 0.3845, 0.8222, 0.8059], ["Lu", 0.1877, 0.2919, 0.5268], ["Be", 0.4757, 0.3205, 0.5917], ["O", 0.4882, 0.2493, 0.0173], ["Be", 0.1938, 0.1856, 0.9558], ["O", 0.6741, 0.0519, 0.2474], ["N", 0.8533, 0.5247, 0.1021], ["Lu", 0.7814, 0.6642, 0.7218], ["O", 0.1459, 0.4631, 0.4277], ["O", 0.9509, 0.3415, 0.9697], ["Lu", 0.5233, 0.3971, 0.1352], ["Lu", 0.1128, 0.7492, 0.8595], ["Be", 0.9973, 0.1612, 0.6586], ["O", 0.4077, 0.1192, 0.3418], ["O", 0.742, 0.2748, 0.0543], ["Be", 0.0465, 0.3031, 0.0873], ["O", 0.7368, 0.0877, 0.6011], ["O", 0.8747, 0.1284, 0.3836]]}, "run_times": ["r²SCAN and HSE06 on the channel's crystal in our DFT code (4 atoms): 11 s on 16 vCPUs (Intel Xeon).", "melt, quench and vibrations of the glass with PET-MAD, 6 runs (118 atoms): 2,245 to 2,839 s each on 4 vCPUs (AMD EPYC).", "r²SCAN relaxation of the glass in our DFT code, 6 runs (118 atoms): 145 to 430 s each on 16 vCPUs (AMD EPYC, Intel Xeon).", "levels of the glass in our DFT code, once with HSE06 and twice with dielectric-dependent PBE0, 6 runs (118 atoms): 361 to 1,123 s each on 16 vCPUs (AMD EPYC, Intel Xeon).", "melt and quench of the insulator on the channel with PET-MAD, 10 runs (299 atoms): 792 to 2,206 s each on 16 vCPUs (AMD EPYC, Intel Xeon).", "r²SCAN relaxation of the stack in our DFT code, 10 runs (389 atoms): 479 to 1,383 s each on 16 vCPUs (AMD EPYC, Intel Xeon)."]}